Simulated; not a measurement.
{"formula": "RhAu2Bi8", "space_group": "C2/m", "property": "Mössbauer parameters", "of": {"nucleus": "197Au"}, "method": {"name": "r²SCAN+rVV10", "program": "dft", "known_error": "Those of linear gold(I) were 11 to 38% too small, and those of square-planar gold(III) up to 1.9 mm/s off, most of all where the measured one is near zero."}, "notes": ["Spin–orbit coupling is left out, which can move the gradients at and beside Au and Bi. In our tests it moved some heavy elements' by next to nothing, and Bi's in Bi₂Se₃ by over half."], "values": {"sites": {"Au": {"isomer_shift_mm_per_s": null, "quadrupole_splitting_mm_per_s": -1.5, "Vzz_1e21_V_per_m2": -13.9, "asymmetry": 0.33, "Vzz_axis": "towards a neighbouring Rh"}}}, "structure": {"cell": {"a": 10.306, "b": 8.99, "c": 6.893, "beta": 98.6}, "sites": [["Rh", "2a", 0, 0, 0], ["Au", "4i", 0.1407, 0, 0.4148], ["Bi", "4i", 0.271, 0, 0.0696], ["Bi", "4i", 0.3777, 0, 0.6704], ["Bi", "8j", 0.0706, 0.2105, 0.7419]], "relaxed_in": "r²SCAN+rVV10", "starting_structure": "a calculated one from the Alexandria database"}, "ground_state": {"method": "r²SCAN+rVV10", "program": "dft", "energy_above_hull_meV_per_atom": 108, "magnetic_order": "none"}, "notes_on_the_results": {"notes": ["The parameters are for atoms at rest. Velocities are for the γ ray of 77.3 keV. The splitting has the sign of eQVzz, for the ground level's tabulated quadrupole moment Q of +547 mb (Stone, IAEA, INDC(NDS)-0833, 2021).", "At Au the isomer shift comes out as +2.31 mm/s.", "By Löwdin's projections in the DFT code, Au's d orbitals hold 9.69 electrons, and dxy + dx²−y² − (dxz + dyz)/2 − dz² is +0.08, with z along the axis of Vzz. These counts move charge from anions to cations, so they compare only between sites with like neighbours, and to about 0.03 electron. A positive imbalance makes Vzz more positive, but uneven p orbitals, which aren't counted, often outweigh it.", "The isomer shift is against a source in Pt, from the density at the nucleus by a straight line that is fitted to the measured shifts of 12 sites. It misses those by nearly a fifth of their range, so the shift isn't given as a value.", "The remaining notes are on the crystal's structure and ground state.", "Spin–orbit coupling takes the ground state's density of states at the Fermi level from 0.47 to 0.58 per eV per atom."]}, "run_times": {"this_property": ["r²SCAN+rVV10 single point with electric field gradients (11 atoms, 648 k-points): 28 s on 16 vCPUs (Intel Xeon).", "r²SCAN+rVV10 single point with electric field gradients on a coarser k-mesh as a check (11 atoms, 288 k-points): 62 s on 4 vCPUs (Intel Xeon).", "r²SCAN+rVV10 single point (11 atoms, 288 k-points): 38 s on 16 vCPUs (Intel Xeon).", "Together these used 22 vCPU-minutes."]}}